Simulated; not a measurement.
{"step": "SiC* → C* + Si*", "face": "tetragonal WSi₂(112)", "about": "Part of a survey of atoms and small clusters of C, B, Si and P, some with N or O, which a precursor or co-reactant might leave in the thermal atomic layer deposition of WSi2 on itself. The slab was cut from the crystal at rev-vdW-DF2's lattice (a = 3.226, c = 7.858 Å), and is 8.4 Å thick, with its lowest 57% of atoms held and Si outermost. In rev-vdW-DF2 it had the lowest surface energy of 19 endings of 9 low-index faces that aren't polar, each in its smallest cell, at chemical potentials midway between those of the film's equilibria with its two neighbouring solids. In rev-vdW-DF2's tests of this slab with Cl, CO and an adatom, a finer k-mesh than the energies' moved an energy of adsorption by up to 0.005 eV (0.3%), a wider cell (where the site was the same) by 0.04 eV (2.4%), and more held layers by 0.09 eV (5.5%), where the percentages are of those energies' mean size. Its outer atoms shift off their symmetric places, in patterns that lie within 0.02 eV a cell of one another. The film is taken to be this form of the crystal, though it may grow in another, or be amorphous.", "method": "Plane-wave PAW DFT in our DFT code. rev-vdW-DF2 made the structures and vibrations, from starts that learned potentials proposed, and r²SCAN+rVV10, optB88-vdW and RPBE are single points on those structures. optB88-vdW is close kin to rev-vdW-DF2, so their agreement shows little, and RPBE has no dispersion, so it binds large fragments too weakly. A star marks what is adsorbed. Each fragment is alone in its cell on a clean face, where a film that grows is crowded and rough. Energies are electronic, with no zero-point energy unless they say so. The slab is W24Si60, with its lowest 48 atoms held, in a cell of 1.24 nm² by 22.5 Å, with a dipole correction. Its k-mesh is 2×2 shifted for structures and 3×3 for energies, which are extrapolated from a Gaussian smearing of 0.2 eV. Each energy had a search for lower electronic states. rev-vdW-DF2's also tested for a magnet, and the other methods have spin only where it found one. Wavenumbers are with the slab held still, so by the reduced mass the stretch of a bond to one of its atoms is too low, by up to about half where that atom is much the lighter. Reactants and products are each at their lowest found, and apart, from runs that aren't among those timed here. Atoms count as bonded within 1.22 times the sum of their covalent radii plus 0.1 Å, and hollows of different stacking aren't told apart.", "search": "The learned potential PET-MAD began 18 scans and 40 guesses with the bonds half made, and refined the lowest, which it also tried at 24 other places. Another learned potential climbed from 32 copies of the lowest tops. DFT tried 3 of the lowest paths, and a lower one may exist. Moves between sites and conformers are taken to be faster than the step. One calculator jumped between all these structures, which is the likely cause of any warning on its trajectory's energy.", "known_errors": ["Against 15 barriers of small molecules on Ru, Rh, Ir and NiAl, derived from measurements (three are those of functionals that match molecular beams, one of them RPBE), the mean absolute error was 0.41 eV (46% of the mean size) in rev-vdW-DF2, 0.50 (55%) in r²SCAN+rVV10, 0.35 (39%) in optB88-vdW and 0.16 (18%) in RPBE. On average rev-vdW-DF2 put the 7 from the gas 0.56 eV (77%) too low, the 5 splittings on the surface 0.29 eV (31%) too low and the 3 recombinations 0.28 eV (22%) too high. In rev-vdW-DF2, 29 differences between them of over 0.2 eV (0.87 on average) were 58% off, and 86% had the right sign. So rev-vdW-DF2 missed our pass mark (0.2 eV and 25%, with differences under 50% off and 85% right in sign). RPBE met it. Trends between faces are barely tested. No measured case had a halogen, a precursor or a large ligand, or was on Mo or a silicide.", "No measured case had B, Si, P, a bare cluster or a C–C scission, and the error in an energy of formation grows with each atom.", "A random 162 steps were searched again on PET-MAD alone, about three times as hard and from another seed. In rev-vdW-DF2 its top was over 0.1 eV lower (about 14% of a typical barrier) in 24, and that much higher in 11. Only 10 of the lower ones were converged saddles that lead to the products, and those were at most 0.5 eV lower.", "As a test of the program alone, VASP made r²SCAN+rVV10 single points on the same structures for 1099 steps of smaller fragments without spin. Its barriers differed from our DFT code's by a mean 0.004 eV (0.6% of their mean size), and by at most 0.03."], "outcome": "The top is a saddle that was converged on DFT's forces, with a negative curvature along its mode. DFT relaxations from its two sides gave the structures before and after it. Those could stop at 0.05 eV/Å, so either may be a shelf and no true minimum.", "top_above_the_reactants_eV": {"rev-vdW-DF2": 1.07, "r²SCAN+rVV10": 1.21, "optB88-vdW": 1.1, "RPBE": 1.08, "range": "0.14 eV, 13% of their mean size (0.14 eV without RPBE)"}, "reaction_energy_eV": {"rev-vdW-DF2": 0.72, "r²SCAN+rVV10": 0.79, "optB88-vdW": 0.77, "RPBE": 0.68, "range": "0.11 eV, 15% of their mean size (0.07 eV without RPBE)", "signs": "agree"}, "rates": {"about": "By transition-state theory, at kT/h over the highest in free energy of the top and the two sides, with no tunnelling, diffusion or count of equivalent paths. Where two fragments meet, a constant is per site, and is to be multiplied by both coverages. The adsorbate's atoms vibrate harmonically on a rigid slab, with imaginary modes and those under 50 cm⁻¹ raised to that, which understates the entropy of what is loosely bound.", "°C": [200, 300, 400], "forward": {"rev-vdW-DF2_zero_point_change_to_the_top_eV": -0.02, "rev-vdW-DF2_prefactor_over_the_top_at_300_°C_per_s": "5.1e+12", "log10_rate_constant_per_s": {"rev-vdW-DF2": [1.6, 3.5, 4.9], "r²SCAN+rVV10": [0.1, 2.3, 3.9], "optB88-vdW": [1.2, 3.3, 4.7], "RPBE": [1.4, 3.4, 4.8], "range": [1.5, 1.2, 1.0], "range_without_RPBE": [1.5, 1.2, 1.0]}}, "backward": {"rev-vdW-DF2_zero_point_change_to_the_top_eV": -0.01, "rev-vdW-DF2_prefactor_over_the_top_at_300_°C_per_s": "3.6e+12", "log10_rate_constant_per_s": {"rev-vdW-DF2": [9.0, 9.6, 10.1], "r²SCAN+rVV10": [8.3, 9.0, 9.6], "optB88-vdW": [9.2, 9.8, 10.2], "RPBE": [8.5, 9.2, 9.7], "range": [0.9, 0.8, 0.6], "range_without_RPBE": [0.9, 0.8, 0.6]}}}, "in_rev-vdW-DF2": {"apart": {"SiC*": "C to 2 Si and 1 W; Si to 2 Si and 1 W", "C*": "C to 2 Si and 1 W", "Si*": "Si to 4 Si and 1 W"}, "along_the_path": {"before": {"eV_against_the_top_on_the_structures_mesh": -1.04, "parting_C1–Si2_Å": 1.9, "bonded": "C to 2 Si and 1 W; Si to 2 Si and 1 W"}, "top": {"eV_against_the_top_on_the_structures_mesh": 0.0, "parting_C1–Si2_Å": 2.82, "bonded": "C to 2 Si and 1 W; Si to 2 Si and 1 W"}, "after": {"eV_against_the_top_on_the_structures_mesh": -0.2, "parting_C1–Si2_Å": 3.52, "bonded": "C to 2 Si and 1 W; Si to 5 Si and 1 W"}}, "at_the_top": {"bonds_to_the_slab_Å": {"C1–Si(s)": [1.8, 1.83], "C1–W(s)": [2.19], "Si2–Si(s)": [2.35, 2.62], "Si2–W(s)": [2.73]}, "bader_charge_e": -1.78, "bader_charges_e": {"C1": -1.99, "Si2": 0.2}, "work_function_eV": {"clean": 4.63, "with_it": 4.79}, "d_band_centre_of_the_bonded_atoms_when_clean_eV": -0.31, "largest_move_of_a_slab_atom_Å": 0.59, "wavenumbers_cm-1": "143i 200 288 386 492 742", "structure_Å": "C1 0.00 0.00 0.52; Si2 0.17 -2.77 1.01; W(s) -0.08 -1.27 -1.26; Si(s) -1.05 1.15 -0.39; Si(s) 1.77 0.24 0.15; Si(s) 2.27 -2.11 -0.41; Si(s) -1.99 -2.62 0.08"}}, "doubts": ["Some of these results are doubtful; see the notes after them."], "notes_on_the_results": {"doubts": ["SiC* moves distant atoms of the slab by up to 0.51 Å, so its energy may include a change of the face itself.", "C* moves distant atoms of the slab by up to 0.41 Å, so its energy may include a change of the face itself.", "The top moves distant atoms of the slab by up to 0.5 Å, so its energy may include a change of the face itself."]}, "run_times": ["a search for a fragment's poses with the learned potential PET-MAD (86 atoms): 183 s on 16 vCPUs (Intel Xeon).", "a search for a step's saddles with the learned potential PET-MAD (86 atoms): 271 s on 16 vCPUs (AMD EPYC).", "rev-vdW-DF2 search for a saddle and its ends in our DFT code, with the learned potential PET-MAD choosing the steps, 2 runs (86 atoms): 243 to 1,286 s each on 16 vCPUs (AMD EPYC, Intel Xeon).", "rev-vdW-DF2 relaxation of a slab in our DFT code (84 atoms): 26 s on 16 vCPUs (AMD EPYC).", "rev-vdW-DF2 single point on a slab in our DFT code, with a search for lower electronic states, 3 runs (84 to 86 atoms): 18 to 572 s each on 16 vCPUs (AMD EPYC, Intel Xeon).", "r²SCAN+rVV10 single point on a slab in our DFT code, with a search for lower electronic states, 2 runs (84 to 86 atoms): 68 to 90 s each on 16 vCPUs (AMD EPYC).", "optB88-vdW single point on a slab in our DFT code, with a search for lower electronic states, 2 runs (84 to 86 atoms): 23 to 110 s each on 16 vCPUs (AMD EPYC, Intel Xeon).", "RPBE single point on a slab in our DFT code, with a search for lower electronic states, 2 runs (84 to 86 atoms): 18 to 52 s each on 16 vCPUs (AMD EPYC, Intel Xeon).", "searches for saddles and their ends with a learned potential, and not DFT (86 atoms): 10 s on one shared H100.", "rev-vdW-DF2 force constants of an adsorbate by finite differences in our DFT code (86 atoms): 170 s on 16 vCPUs (AMD EPYC)."]}